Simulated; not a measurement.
{"formula": "Tl6SI4", "space_group": "P4/mnc", "property": "relaxed structure and ground state", "method": {"name": "r²SCAN", "program": "ABINIT 10.8.3", "in_general": "The crystal is relaxed with density functional theory in ABINIT, a plane-wave PAW code, using r²SCAN, a meta-GGA functional, with spin. DFT starts from a learned potential's guess (PET-MAD or PET-OMat) where that lies near the starting structure, and from the starting structure too where the guess goes far. A few collinear magnetic orders are tried wherever a moment survives, and the relaxation keeps the starting symmetry unless such an order lowers it. All this is at 0 K, for perfectly ordered crystals, without zero-point energy, spin–orbit coupling, a Hubbard U or long-range dispersion forces. ABINIT's PAW files are the JTH set, which was made with PBE.", "caveats": ["Spin–orbit coupling, which is left out, may narrow this gap. In our tests on 202 insulators with thallium, pooled over methods from PBE and r²SCAN to hybrids and G₀W₀, it took 0.15 eV off the gap in the median, and up to 1.0."]}, "structure": {"cell": {"a": 9.335, "c": 9.795}, "sites": [["Tl", "4e", 0, 0, 0.2958], ["Tl", "8h", 0.1012, 0.3057, 0], ["S", "2a", 0, 0, 0], ["I", "8g", 0.1666, 0.6666, 0.25]], "relaxed_in": "r²SCAN", "starting_structure": "a measured one from the Crystallography Open Database", "before_relaxation": {"space_group": "P4/mnc", "cell": {"a": 9.176, "c": 9.588}, "sites": [["Tl", "4e", 0, 0, 0.2984], ["Tl", "8h", 0.1076, 0.3101, 0], ["S", "2a", 0, 0, 0], ["I", "8g", 0.1623, 0.6623, 0.25]]}}, "values": {"volume_Å3_per_atom": 38.8, "density_g_per_cm3": 6.87, "formation_energy_eV_per_atom": -0.697, "band_gap_eV": 1.99, "least_direct_gap_eV": 1.99, "magnetic_order": "none"}, "measured": ["Measured at an unlisted temperature: a = 9.176 Å and c = 9.588 Å (Nguyen et al., Chemistry of Materials, 2013; COD 4001792). The relaxed volume is 5.7% larger. In the measured cell, the relaxed fractional coordinates put every atom within 0.08 Å of its measured place."], "notes_on_the_results": {"notes": ["Relaxed Tl₆SI₄: space group P4/mnc, 22 atoms in the primitive cell, 38.80 Å³ per atom, 6.87 g/cm³", "Neighbours: Tl1 has 1 S at 2.90 Å and 4 I at 3.51 Å. Tl2 has 1 S at 3.01 Å, 6 I (2 at 3.51, 2 at 3.52 and 2 at 4.21 Å) and 5 Tl (1 at 4.09, 2 at 4.18 and 2 at 4.25 Å). S has 6 Tl (2 at 2.90 and 4 at 3.01 Å). I has 8 Tl (4 at 3.51, 2 at 3.52 and 2 at 4.21 Å). The shortest Tl–Tl distance is 4.00 Å.", "Formation energy: −0.697 eV per atom, from hcp Tl (space group P6_3/mmc), orthorhombic S₈ (space group Fddd) and solid I₂ (space group Cmce).", "Magnetism: no moments survive from a start with parallel spins.", "Band gap (r²SCAN): 1.99 eV, direct, at Γ. Spin–orbit coupling, which is left out, may narrow this gap. In our tests on 202 insulators with thallium, pooled over methods from PBE and r²SCAN to hybrids and G₀W₀, it took 0.15 eV off the gap in the median, and up to 1.0."]}, "run_times": {"this_calculation": ["ABINIT, r²SCAN single point (22 atoms, 8 k-points, spin-polarised, light settings): 9.0 min on 16 vCPUs (AMD EPYC).", "The learned potential PET-OMat, finite-difference Hessian to precondition DFT's relaxation, 2 runs (22 atoms): 10 to 12 s each on 4 vCPUs (AMD EPYC).", "ABINIT, r²SCAN relaxation, 2 runs (22 atoms, 3 steps): 14 min (8 k-points) and 31 min (36 k-points) on 16 vCPUs (AMD EPYC).", "ABINIT, r²SCAN single point with band energies (22 atoms, 3×3×3 k-mesh, bands at 57 k-points): 29 min on 16 vCPUs (AMD EPYC).", "Together these used 22 vCPU-hours."]}}